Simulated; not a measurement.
{"formula": "Hf5Ru6In", "space_group": "Immm", "property": "Mössbauer parameters", "of": {"nucleus": "99Ru"}, "method": {"name": "r²SCAN", "program": "dft", "known_error": "In our tests its isomer shifts missed 11 measured ones by 0.06 mm/s on average, of a range of 1.9."}, "notes": ["The parameters are for atoms at rest. Velocities are for the γ ray of 89.4 keV. The coupling is eQVzz, for the excited level's tabulated quadrupole moment Q of +231 mb (Stone, IAEA, INDC(NDS)-0833, 2021). A site's number counts its element's sites in the structure's order.", "The isomer shift is against Ru metal, from the density at the nucleus by a straight line that is fitted to the measured shifts of 11 sites. Four of those are complex ions, which we calculated in salts of our own choice. We haven't compared this nucleus's calculated couplings with measured ones.", "Spin–orbit coupling is left out, which can move the gradients at and beside Hf and In. In our tests it moved some heavy elements' by next to nothing, and Bi's in Bi₂Se₃ by over half."], "structure": {"cell": {"a": 4.554, "b": 6.462, "c": 13.642}, "sites": [["Hf", "2a", 0, 0, 0], ["Hf", "4i", 0, 0, 0.339], ["Hf", "4j", 0.5, 0, 0.1683], ["Ru", "4h", 0, 0.2588, 0.5], ["Ru", "8l", 0, 0.246, 0.1693], ["In", "2d", 0.5, 0, 0.5]], "relaxed_in": "r²SCAN", "starting_structure": "a guess, made by putting other elements into another crystal's structure, and relaxing or resizing it with learned potentials"}, "values": {"sites": {"Ru1": {"isomer_shift_mm_per_s": -0.27, "quadrupole_coupling_mm_per_s": 0.23, "Vzz_1e21_V_per_m2": 2.96, "asymmetry": 0.49, "Vzz_axis": "along c"}, "Ru2": {"isomer_shift_mm_per_s": -0.19, "quadrupole_coupling_mm_per_s": -0.12, "Vzz_1e21_V_per_m2": -1.61, "asymmetry": 0.49, "Vzz_axis": "along its bonds to Hf and In"}}, "mean_isomer_shift_mm_per_s": -0.22}, "ground_state": {"method": "r²SCAN", "program": "dft", "energy_above_hull_meV_per_atom": 0, "magnetic_order": "none"}, "notes_on_the_results": {"notes": ["By Löwdin's projections, Ru1's d orbitals hold 7.49 electrons, and dxy + dx²−y² − (dxz + dyz)/2 − dz² is +0.04, with z along the axis of Vzz; Ru2's d orbitals hold 7.44 electrons, and dxy + dx²−y² − (dxz + dyz)/2 − dz² is −0.03, with z along the axis of Vzz. These counts move charge from anions to cations, so they compare only between sites with like neighbours, and to about 0.03 electron. A positive imbalance makes Vzz more positive, but uneven p orbitals, which aren't counted, often outweigh it."]}, "run_times": {"this_property": ["r²SCAN single point with electric field gradients, 2 runs (12 atoms): 16 s (480 k-points) and 23 s (960 k-points) on 16 vCPUs (AMD EPYC).", "r²SCAN single point (12 atoms, 480 k-points): 24 s on 16 vCPUs (AMD EPYC).", "Together these used 17 vCPU-minutes."]}}